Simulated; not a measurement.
{"formula": "Ba3Ti2O7", "space_group": "I4/mmm", "property": "orbital make-up of the electronic states", "method": {"name": "r²SCAN, with Löwdin's projections of the states", "program": "our DFT code", "known_error": "In our tests on 61 crystals, our DFT code and VASP agreed within 0.05 eV on a centre and 1 point on a share nine times in ten, but another choice of orbitals often changes a share by 10 to 60% of itself, and typically moves a centre by 0.1 eV, or by 0.3 for an early metal's d and 0.7 for a metal's p."}, "notes": ["Our DFT code projects the states on free atoms' orbitals, made orthogonal by Löwdin's method, and our own script averages over energy, so counts and shares are approximate.", "A shell's centre is the mean energy of the middle 80% of its filled states, over all its element's atoms, and its marks are the means around their 10% and 90% points. Its count includes its share of the bonds, so a formally empty shell has one too.", "What a shell has below the lowest energy that is counted, as in the 2s bands of N, O and F, is left out, so its count can be short.", "Energies are from the valence-band top, and states are counted down to −12 eV, or −17 for Ba 5p. A shell may have gaps between its marks, so its centre is a mean and needn't be a level. Weight in a distant band can pull a mark far out, and the centre too.", "The shares of the highest filled and the lowest empty state are means over any states that are degenerate with them. Those within 0.3 eV can differ, since a flatter band nearby can outweigh that state.", "The rest of the states lies in shells that aren't named, such as most elements' outer s, or in no orbital, as between the atoms. Most metals' empty p shells aren't projected on, so their neighbours' counts and shares take in part of that weight.", "The empty d shell of Ba is projected on for the shares, and not for the counts.", "The d shell of Ba is wide enough to take in part of the neighbours' states, so its weight in the filled states can be too high.", "These states are calculated without spin–orbit coupling, which would split Ba 5p.", "The remaining notes are on the crystal's structure and ground state.", "The gap in r²SCAN is typically 20 to 30% too narrow, by our tests."], "values": {"filled_shells": {"Ba 5p": {"electrons_per_atom": 5.9, "centre_eV": -10.36, "lower_mark_eV": -10.9, "upper_mark_eV": -8.7}, "Ti 3d": {"electrons_per_atom": 2.0, "centre_eV": -2.76, "lower_mark_eV": -4.0, "upper_mark_eV": -1.5}, "O 2p": {"electrons_per_atom": 5.1, "centre_eV": -1.77, "lower_mark_eV": -3.5, "upper_mark_eV": -0.4}}, "shares_within_0.3_eV_of_the_valence_band_top_percent": {"O 2p": 94, "Ba 5d": 2, "Ti 3d": 1, "the rest": 3}, "shares_within_0.3_eV_of_the_conduction_band_bottom_percent": {"Ti 3d": 94, "O 2p": 3, "Ba 5d": 3, "the rest": 1}, "shares_of_the_highest_filled_state_percent": {"O 2p": 95, "Ba 5d": 2, "the rest": 2}, "shares_of_the_lowest_empty_state_percent": {"Ti 3d": 96, "Ba 5d": 4}}, "structure": {"cell": {"a": 4.004, "c": 21.34}, "sites": [["Ba", "2a", 0, 0, 0], ["Ba", "4e", 0, 0, 0.1833], ["Ti", "4e", 0, 0, 0.405], ["O", "2b", 0, 0, 0.5], ["O", "4e", 0, 0, 0.3142], ["O", "8g", 0, 0.5, 0.0945]], "relaxed_in": "r²SCAN", "starting_structure": "a calculated one from the Alexandria database"}, "ground_state": {"method": "r²SCAN", "program": "our DFT code", "energy_above_hull_meV_per_atom": 7, "magnetic_order": "none"}, "notes_on_the_results": {"notes": ["The highest energy at which Ba 5p holds most of the states is −9.67 eV, and the next band begins 5.30 eV above that."]}, "run_times": {"this_property": ["Our DFT code, r²SCAN single point with density of states, 2 runs (12 atoms, 7×7×7 k-mesh, 14×14×14 k-mesh for the density of states): 17 s each on 16 vCPUs (AMD EPYC).", "Of these, the runs added for the analysis of the shells (methods run: r²SCAN) used 4.5 vCPU-minutes.", "Of these, the runs added for the analysis of the band edges (methods run: r²SCAN) used 4.5 vCPU-minutes.", "A calculation may also rest on runs that weren't added for it."]}}